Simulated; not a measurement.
{"material": "amorphous Ge₃₀S₃₉Se₃₁", "family": "selector and phase-change alloys", "design": {"base": "Ge", "second": "Se", "second_percent": 31, "third": "S", "third_percent": 39, "fourth": null, "fourth_percent": 0}, "nominal_atomic_percent": {"Ge": 30.0, "S": 39.0, "Se": 31.0}, "method": "A learned potential (a NEP) cooled 6 melts of about 100 atoms (starting temperature 1200 K) at 0.7 K/ps, under 0.3 GPa, and another, PET-MAD, annealed them. r²SCAN+rVV10 then relaxed each glass's atoms and volume at 0 K. The melts were cooled under a load, which was chosen to bring six trial glasses near their measured densities. So fast a quench leaves more disorder than a real glass has, and the composition may really crystallise or unmix. VASP then calculated the cells in r²SCAN+rVV10 at one k-point, without spin. A cell counts as relaxed if no force is over 0.15 eV/Å. A learned potential proposes how the ions follow a strain or a field, and directions in which it slides are pinned. That can leave one cell's modulus a fifth too high. The moduli are Voigt's averages, an upper bound. Neighbours are counted within 0.4 Å of the sum of their covalent radii but not across four-membered rings, and their means are over the atoms. The mean bond length averages each kind of bond's median. The formation energy is from the elements' crystals and molecules, whose runs had their own cutoff and k-meshes, with no correction. The electrons' responses are plain r²SCAN's. The spectrum is of independent electrons on a finer mesh, with the empty bands raised by HSE06's shift. Tauc's line is fitted where α is 100,000 to 400,000 per cm. The index is at 1550 nm, from that spectrum alone. The index leaves out the defects' absorption, below the Tauc gap or under 0.25 eV in r²SCAN. A nearly gapless cell's index can be a fifth from the others'.", "check_against_measurements": {"summary": "Against measurements on chalcogenide films and glasses, this method's mean error, and its root-mean-square error in a change, were: density 3% low and 4% (32 cases, and 1 with no value); Young's modulus 14% low and 20% (32 cases); index 7% high and 11% (18 cases); dielectric constant κ 4% high and 24% (8 cases, and 2 with no value); Tauc gap 22% low and 29% (27 cases). Over amorphous materials of all sorts, they were 1% high and 2% for 50 bond lengths, and 1% high and 13% for 53 coordination numbers. Between like materials the Tauc gap did no better than predicting no change. There were too few cases to judge dielectric constant κ. No formation energy or thermal conductivity was compared.", "properties": {"density": {"bar": "met", "least_change_taken_as_resolved": "10%"}, "Young's modulus": {"bar": "missed, with an error in a change of 20%, against a bar of 13% and 44% for predicting no change", "least_change_taken_as_resolved": "22%"}, "refractive index": {"bar": "missed, with an error in a change of 11%, against a bar of 3.5% and 22% for predicting no change", "least_change_taken_as_resolved": "13%"}, "mean bond length": {"bar": "missed, with an error in a change of 2.7% among films, against a bar of 2% and 22% for predicting no change", "least_change_taken_as_resolved": "4%"}, "mean coordination number": {"bar": "missed, with an error in a change of 13% (15% among films), against a bar of 10% and 69% for predicting no change", "least_change_taken_as_resolved": "17%"}}, "failed": {"Tauc gap, between like materials": "an error in a change of 29%, against a bar of 9% and 24% for predicting no change"}}, "remarks": ["Tauc's line is fitted to the cells' mean r²SCAN spectrum of independent electrons, raised by that much, where α is 100,000 to 400,000 cm⁻¹."], "density_g_per_cm3": {"mean": 3.27, "standard_error": 0.038, "cells": 6}, "youngs_modulus_gpa": {"mean": 13.356, "standard_error": 0.866, "cells": 6}, "refractive_index": {"mean": 2.204, "standard_error": 0.029, "cells": 4}, "static_dielectric_constant": {"mean": 6.542, "standard_error": 0.333, "cells": 3}, "tauc_gap_ev": {"mean": 1.715, "standard_error": 0.081, "cells": 4}, "mean_coordination": {"mean": 2.6, "standard_error": 0.0, "cells": 6}, "mean_bond_length_angstrom": {"mean": 2.291, "standard_error": 0.001, "cells": 6}, "formation_energy_ev_per_atom": {"mean": -0.225, "standard_error": 0.003, "cells": 6}, "reuss_lower_bound_on_youngs_modulus_gpa": 9.363, "neighbours": {"Ge": {"S": {"number": 2.339, "median_distance_angstrom": 2.24}, "Se": {"number": 1.661, "median_distance_angstrom": 2.375}}, "S": {"Ge": {"number": 1.799, "median_distance_angstrom": 2.24}, "S": {"number": 0.094, "median_distance_angstrom": 2.051}, "Se": {"number": 0.107, "median_distance_angstrom": 2.208}}, "Se": {"Ge": {"number": 1.608, "median_distance_angstrom": 2.375}, "S": {"number": 0.134, "median_distance_angstrom": 2.208}, "Se": {"number": 0.258, "median_distance_angstrom": 2.349}}}, "spectrum": {"note": "Near and below the gap it includes the defect states that so fast a quench leaves.", "photon_energy_ev": [0.7, 1.2, 1.7, 2.2, 2.7, 3.2, 3.7, 4.2, 4.7], "epsilon_2": [0.3, 0.372, 0.089, 0.166, 0.66, 2.005, 3.483, 3.943, 3.831]}, "notes_on_the_results": {"remarks": ["Cell 1 gave no response to a field. Its gap in r²SCAN is under 0.25 eV, which is too narrow for a finite field.", "HSE06's highest filled and lowest empty levels at Γ, which may be a defect's, lie 0.10, 2.38, 2.29, 1.69 eV apart in the cells. It puts the six levels on each side of the gap 0.64 eV further apart, on average, than r²SCAN does.", "The cells' own indices are 2.170, 2.194, 2.165, 2.286, and those cells' mean density is 3.291 g/cm³."]}, "run_times": ["melt and quench on a learned NEP in LAMMPS, and an anneal on PET-MAD-S 1.6, 6 runs (100 atoms): 1,207 to 1,262 s each on 4 vCPUs (AMD EPYC).", "r²SCAN+rVV10 relaxation in VASP, 6 runs (100 atoms): 325 to 5,673 s each on 16 vCPUs (AMD EPYC, Intel Xeon).", "r²SCAN response to a field in VASP, with no result: 177 s on 16 vCPUs (AMD EPYC).", "r²SCAN+rVV10 elastic constants in VASP, 6 runs (100 atoms): 843 to 2,309 s each on 16 vCPUs (AMD EPYC, Intel Xeon).", "HSE06 levels in VASP, 4 runs (100 atoms): 154 to 2,254 s each on 16 vCPUs (AMD EPYC, Intel Xeon).", "r²SCAN optical spectrum in VASP, 4 runs (100 atoms): 537 to 1,473 s each on 16 vCPUs (AMD EPYC, Intel Xeon).", "r²SCAN response to a field in VASP, 3 runs (100 atoms): 1,710 to 2,308 s each on 16 vCPUs (AMD EPYC).", "r²SCAN+rVV10 force constants in VASP, 3 runs (100 atoms): 836 to 914 s each on 16 vCPUs (Intel Xeon)."]}